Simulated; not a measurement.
{"step": "H2* → 2 H*", "covered_by": "CO*, 6 in the cell, or 5.8 a nm²", "face": "Ir(111)", "about": "Part of a network of reactions for the thermal atomic layer deposition of Ir on itself. The slab was cut from the crystal at rev-vdW-DF2's lattice (a = 3.859 Å), and is 11.1 Å thick, with its lowest 67% of atoms held. In rev-vdW-DF2's tests of this slab with Cl, CO and an adatom, a finer k-mesh than the energies' moved an energy of adsorption by up to 0.02 eV (1.0%), a wider cell (where the site was the same) by 0.05 eV (2.3%), and more held layers by 0.06 eV (2.9%), where the percentages are of those energies' mean size.", "method": "Plane-wave PAW DFT in our DFT code. rev-vdW-DF2 made the structures and vibrations, from starts that learned potentials proposed, and r²SCAN+rVV10, optB88-vdW and RPBE are single points on those structures. optB88-vdW is close kin to rev-vdW-DF2, so their agreement shows little. RPBE has no dispersion, so it binds large fragments too weakly, to the slab and to each other. A star marks what is adsorbed. Energies are electronic, with no zero-point energy unless they say so. PET-MAD ran with D3 dispersion. The slab is Ir96, with its lowest 64 atoms held, in a cell of 1.03 nm² by 27.5 Å, with a dipole correction. Its k-mesh is 2×2 shifted for structures and 3×3 shifted for energies, which are extrapolated from a Gaussian smearing of 0.2 eV. Each energy had a search for lower electronic states. rev-vdW-DF2's also tested for a magnet, and the other methods have spin only where it found one. In a bond or a structure the slab's atoms are marked (s) and the layer's (l), and z is from the slab's highest atom under the layer alone. Atoms count as bonded within 1.22 times the sum of their covalent radii plus 0.1 Å, and hollows of different stacking aren't told apart. Wavenumbers are with the slab held still, so by the reduced mass the stretch of a bond to one of its atoms is too low, by up to about half where that atom is much the lighter. The layer is held still too, so the stretch of a heavy atom's bond to one of its light atoms can be several times too low. The layer's copies are spectators, and whatever the equation names is added to them. Every structure has that same count, which stay whole on the slab but are arranged anew, and its energy is taken against the layer alone, as its own search arranged it, which needn't be the lowest way. What is added can squeeze the spectators into the rest of a small cell, which can cost more than on a wide face at this coverage. Only a metal atom that is added, bare or in a complex, may bond to spectators, and not if one of its ligands is their like. Any other bond to one counts as another species, and so as another step. Whether such a layer would form, or last at a process's temperature, isn't tested here. Each reactant and product is at its lowest found, in a cell of its own with the whole layer. But H2* was sought by landing the free molecule, so a lower form may lie behind a barrier. A path may pass through such a form, and the values still count from the given one.", "the_layer_alone_in_rev-vdW-DF2": {"copies_by_their_bonds": {"C to 1 Ir": 6}}, "search": "The learned potential PET-MAD began 18 scans and 40 guesses with the bonds half made, tried tops in 80 further arrangements of the spectators, and refined the lowest. DFT tried 3 of its lowest paths, and a lower one may exist. Moves between sites, of the spectators too, are taken to be faster than the step.", "known_errors": ["Against 15 barriers of small molecules on Ru, Rh, Ir and NiAl, derived from measurements (three are those of functionals that match molecular beams, one of them RPBE), the mean absolute error was 0.41 eV (46% of the mean size) in rev-vdW-DF2, 0.50 (55%) in r²SCAN+rVV10, 0.35 (39%) in optB88-vdW and 0.16 (18%) in RPBE. On average rev-vdW-DF2 put the 7 from the gas 0.56 eV (77%) too low, the 5 splittings on the surface 0.29 eV (31%) too low and the 3 recombinations 0.28 eV (22%) too high. In rev-vdW-DF2, 29 differences between them of over 0.2 eV (0.87 on average) were 58% off, and 86% had the right sign. So rev-vdW-DF2 missed our pass mark (0.2 eV and 25%, with differences under 50% off and 85% right in sign). RPBE met it. Trends between faces are barely tested. No measured case had a halogen, a precursor or a large ligand, or was on Mo or a silicide.", "That check is of clean faces. Among spectators only two values were checked, water's binding among O on Ru and CO's barrier to burning among O on Rh (with 0.44 of a layer, against the measured 0.5), and the mean absolute error was 0.18 eV (20% of the mean size) in rev-vdW-DF2, 0.33 (37%) in r²SCAN+rVV10, 0.18 (21%) in optB88-vdW and 0.27 (30%) in RPBE. These are too few for a pass.", "A lower arrangement may exist. A fragment that is no step's reactant has seldom had such a start.", "Of 161 random states and tops on covered faces, a search twice as long from another seed found one lower by over 0.1 eV for 29 (18%), by 1.12 eV at most, and only a higher one for 25. It found one for 1 of the 2 that had none.", "In 14 random cases with no spin in the narrower cells, VASP's r²SCAN+rVV10 gave the saddles' heights over their two ends within 0.008 eV of this program's on average (1.0% of their mean size), and 0.04 eV at worst."], "outcome": "The top is a saddle that was converged on DFT's forces, with a negative curvature along its mode. DFT relaxations from its two sides gave the structures before and after it. Those could stop at 0.05 eV/Å, so either may be a shelf and no true minimum. The saddle's mode hardly changes the reacting H–H distance, so it's mainly another motion, such as a turn, a slide or an approach to the slab.", "top_above_the_reactants_eV": {"covered": {"rev-vdW-DF2": 0.13, "r²SCAN+rVV10": 0.06, "optB88-vdW": 0.16, "RPBE": 0.26, "range": "0.20 eV, 131% of their mean size (0.10 eV without RPBE)"}, "clean": {"rev-vdW-DF2": 0.06, "r²SCAN+rVV10": 0.0, "optB88-vdW": 0.07, "RPBE": 0.16}}, "top_above_the_free_molecule_eV": {"covered": {"rev-vdW-DF2": 0.05, "r²SCAN+rVV10": -0.03, "optB88-vdW": 0.05, "RPBE": 0.31, "range": "0.34 eV, 309% of their mean size (0.08 eV without RPBE)", "signs": "too near zero to tell"}, "clean": {"rev-vdW-DF2": 0.01, "r²SCAN+rVV10": -0.06, "optB88-vdW": 0.01, "RPBE": 0.18}}, "top_above_the_products_eV": {"covered": {"rev-vdW-DF2": 0.88, "r²SCAN+rVV10": 1.02, "optB88-vdW": 0.82, "RPBE": 0.8, "range": "0.22 eV, 25% of their mean size (0.20 eV without RPBE)"}, "clean": {"rev-vdW-DF2": 1.01, "r²SCAN+rVV10": 1.19, "optB88-vdW": 0.95, "RPBE": 0.93}}, "reaction_energy_eV": {"covered": {"rev-vdW-DF2": -0.75, "r²SCAN+rVV10": -0.96, "optB88-vdW": -0.66, "RPBE": -0.54, "range": "0.42 eV, 58% of their mean size (0.30 eV without RPBE)", "signs": "agree"}, "clean": {"rev-vdW-DF2": -0.96, "r²SCAN+rVV10": -1.18, "optB88-vdW": -0.88, "RPBE": -0.77}}, "rise_of_the_top_from_the_clean_face_eV": {"rev-vdW-DF2": 0.04, "r²SCAN+rVV10": 0.02, "optB88-vdW": 0.04, "RPBE": 0.13, "range": "0.11 eV, of values near zero (0.02 eV without RPBE)", "signs": "too near zero to tell"}, "rates": {"about": "By transition-state theory, at kT/h over the highest in free energy of the top and the two sides, with no tunnelling, diffusion or count of equivalent paths. Where two fragments meet, a constant is per site, and is to be multiplied by both coverages. The adsorbate's atoms vibrate harmonically on a rigid slab, with imaginary modes and those under 50 cm⁻¹ raised to that, which understates the entropy of what is loosely bound. They leave out the layer's own vibrations and the entropy of its arrangements.", "°C": [200, 300, 400], "forward": {"rev-vdW-DF2_zero_point_change_to_the_top_eV": 0.0, "rev-vdW-DF2_prefactor_over_the_top_at_300_°C_per_s": "1.1e+12", "log10_rate_constant_per_s": {"rev-vdW-DF2": [10.7, 10.9, 11.1], "r²SCAN+rVV10": [11.4, 11.5, 11.6], "optB88-vdW": [10.4, 10.7, 10.9], "RPBE": [9.3, 9.8, 10.1], "range": [2.1, 1.7, 1.5], "range_without_RPBE": [1.0, 0.8, 0.7]}}, "backward": {"rev-vdW-DF2_zero_point_change_to_the_top_eV": -0.08, "rev-vdW-DF2_prefactor_over_the_top_at_300_°C_per_s": "1.1e+14", "log10_rate_constant_per_s": {"rev-vdW-DF2": [5.4, 7.0, 8.2], "r²SCAN+rVV10": [3.8, 5.7, 7.1], "optB88-vdW": [6.0, 7.6, 8.7], "RPBE": [6.2, 7.7, 8.7], "range": [2.4, 2.0, 1.6], "range_without_RPBE": [2.2, 1.9, 1.6]}}, "from_the_gas": {"about": "Of an ideal gas that is trapped at every collision, and then either leaves or takes this step, on 15 sites a nm². It assumes a free way to where the path begins, which may be a ready hole in the layer, so the real chance may be orders of magnitude lower.", "collisions_per_site_and_s_at_10_Pa": [57000.0, 52000.0, 48000.0], "log10_chance_per_collision_if_the_way_in_is_free": {"rev-vdW-DF2": [-1.4, -1.2, -1.0], "r²SCAN+rVV10": [-0.7, -0.6, -0.6], "optB88-vdW": [-1.4, -1.2, -1.0], "RPBE": [-4.2, -3.5, -3.0], "range": [3.5, 2.9, 2.4], "range_without_RPBE": [0.7, 0.6, 0.4]}}}, "in_rev-vdW-DF2": {"apart": {"H2*": "it lies clear of the slab", "H*": "H to 1 Ir"}, "along_the_path": {"before": {"eV_against_the_top_on_the_structures_mesh": -0.09, "parting_H1–H2_Å": 0.76, "bonded": "it lies clear of the slab"}, "top": {"eV_against_the_top_on_the_structures_mesh": 0.0, "parting_H1–H2_Å": 0.77, "bonded": "no bond to the slab"}, "after": {"eV_against_the_top_on_the_structures_mesh": -0.66, "parting_H1–H2_Å": 2.0, "bonded": "H to 1 Ir; H to 3 Ir"}}, "at_the_top": {"bonds_to_the_slab_Å": "none, and the nearest contact is 2.36 Å", "own_bonds_Å": {"H1–H2": 0.77}, "bader_charge_e": 0.02, "bader_charges_e": {"H1": 0.02, "H2": -0.0}, "work_function_eV": {"the_layer_alone": 6.11, "with_it": 6.03}, "wavenumbers_cm-1": "309i 102 240 306 321 4018", "to_the_nearest_spectators_Å": ["H1–C(l) 2.91", "H2–C(l) 2.91", "H2–C(l) 4.15"], "structure_Å": "H1 0.00 0.00 2.26; H2 0.41 -0.63 2.10; C(l) -2.87 -0.23 1.83; C(l) -1.29 -2.97 1.82; C(l) 4.10 -2.49 1.82"}}, "notes": ["On the clean face, the saddle's mode hardly changes the reacting H–H distance, so it's mainly another motion, such as a turn, a slide or an approach to the slab."], "doubts": ["Some of these results are doubtful; see the notes after them."], "notes_on_the_results": {"doubts": ["The clean face's top has a second imaginary mode, of 129i cm⁻¹, so a lower structure may lie near."]}, "run_times": ["a search for a fragment's layers with the learned potential PET-MAD (136 atoms): 3,047 s on 16 vCPUs (AMD EPYC).", "anneals by molecular dynamics, and relaxations with a learned potential, and not DFT (108 atoms): 97 s on one shared H100.", "relaxations with a learned potential, and not DFT (108 atoms): 1 s on one shared H100.", "rev-vdW-DF2 relaxation of a slab in our DFT code, 5 runs (108 atoms): 78 to 138 s each on 16 vCPUs (AMD EPYC).", "rev-vdW-DF2 single point on a slab in our DFT code, with a search for lower electronic states, 3 runs (108 to 110 atoms): 54 to 582 s each on 16 vCPUs (AMD EPYC).", "a search for a fragment's poses with the learned potential PET-MAD (98 atoms): 132 s on 16 vCPUs (AMD EPYC).", "a search for a step's saddles with the learned potential PET-MAD, 2 runs (98 to 110 atoms): 1,114 to 3,042 s each on 16 vCPUs (AMD EPYC, Intel Xeon).", "a search for a fragment's poses among spectators with the learned potential PET-MAD (110 atoms): 336 s on 16 vCPUs (AMD EPYC).", "rev-vdW-DF2 search for a saddle and its ends in our DFT code, with the learned potential PET-MAD choosing the steps (110 atoms): 2,678 s on 16 vCPUs (Intel Xeon).", "r²SCAN+rVV10 single point on a slab in our DFT code, with a search for lower electronic states, 2 runs (108 to 110 atoms): 230 to 245 s each on 16 vCPUs (AMD EPYC).", "optB88-vdW single point on a slab in our DFT code, with a search for lower electronic states, 2 runs (108 to 110 atoms): 79 to 136 s each on 16 vCPUs (AMD EPYC).", "RPBE single point on a slab in our DFT code, with a search for lower electronic states, 2 runs (108 to 110 atoms): 45 to 208 s each on 16 vCPUs (AMD EPYC, Intel Xeon).", "rev-vdW-DF2 force constants of an adsorbate by finite differences in our DFT code (110 atoms): 312 s on 16 vCPUs (AMD EPYC)."]}